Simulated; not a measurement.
{"material": "amorphous SiO₂/largely crystalline HfO₂ with an oxide layer of 50% Bi and 50% La", "family": "dipole layers between amorphous silica and largely crystalline hafnia", "design": {"dopant": "La", "codopant": "Bi", "share": 50}, "added_cations_1e14_per_cm2": {"Bi": 3.63, "La": 3.63}, "method": "Learned potentials made this structure. NEP89 quenched the two films, and PET-MAD relaxed them, and then, with every mass set to 25 u, melted the middle of the stack at 5000 K, held it at 3200 K for 4.5 ps, cooled it to 1400 K in 9 ps and then to 100 K, and relaxed it. r²SCAN at 500 eV (PAW, Γ point, dipole correction) then relaxed it for up to 12 steps, towards 0.12 eV/Å. Atoms tagged 0 stayed where the potentials put them, and those tagged 2 moved as one body. The undoped stacks' and crystalline oxides' values were calculated beforehand in the DFT code, with the same PAW files. A threshold shift is the vacuum step of a blank, which is the same stack with a layer of HfO₂, less this stack's.", "check_against_measurements": "This method missed its check: for six elements, differences between mean shifts were 0.32 V off, where 0.25 was allowed and predicting no change gives 0.44. That supports a large change's direction, and not its size. The other quantities are unchecked. No measured shift was compared for Bi.", "limits": "There is no silicon channel, gate metal or fixed charge, and the layer was put at the interface by hand. The potentials have no explicit long-range electrostatics. PET-MAD's energies favour large dipoles more than r²SCAN's do, so it probably exaggerates differences between layers. The slab's free faces can set its gap. The melt's height is fixed by an assumed volume for each oxide, which the added thickness mostly repeats.", "note": "This is one small glass. Its step scatters from glass to glass by 0.6 to 1.2 V, depending on the layer, so only the mean of many is a prediction. A state's shares are as the DFT code divides it among the atoms, and another division would give other shares.", "zero_of_the_shifts": "The blank only adds HfO₂ to HfO₂, which should shift nothing, yet its vacuum step lies 0.26 ± 0.05 V from that of the stack with no layer, for an unknown cause. So the zero of these shifts is unsure by about that much, and those from the blank were mostly more negative than the measured ones.", "threshold_shift_of_all_cells_V": {"mean": -0.727, "standard_error": 0.077, "cells": 128, "mean_from_the_stack_with_no_layer": -0.463}, "r2SCAN": {"vacuum_step_hafnia_less_silica_eV": -1.565, "slab_gap_eV": 3.817, "highest_filled_state_shares": {"Si": 0.0, "O": 0.94, "Hf": 0.04, "Bi": 0.0, "La": 0.02}, "lowest_empty_state_shares": {"Si": 0.01, "O": 0.44, "Hf": 0.06, "Bi": 0.46, "La": 0.03}, "threshold_shift_V": 0.022, "largest_force_left_eV_per_angstrom": 0.918, "dopants": {"Bi": {"effective_coordination_number": 3.51, "oxygen_bond_angstrom": 2.173, "share_of_its_oxygens_on_Si": 0.2, "share_of_its_oxygens_on_Hf": 0.87}, "La": {"effective_coordination_number": 6.16, "oxygen_bond_angstrom": 2.439, "share_of_its_oxygens_on_Si": 0.05, "share_of_its_oxygens_on_Hf": 0.95}}, "Si_O_Si_bridges": 47, "oxygens_on_one_Si": 3, "O_O_bonds": 0}, "structure_from_the_learned_potentials": {"cell_angstrom": [10.5, 10.5, 30.0], "elements": "Si O Si Si Si O O O O Si O O Si O O O O O Si O O Si O O Si Si O Si O Si O O O O Si O O Si O Si O O O Si Si O Si Si Si O Si O O O Si O O O O O O O O Si O O O O O Si O O Hf O Hf O O O O O O Hf O O O Hf Hf O Hf O O Hf Hf Hf O O Hf O Hf O O Hf Hf Hf O Hf O O O Hf O O Hf Hf Hf O O O O O O Hf O O Hf O O O O O O O O O O Hf O O Hf Hf O O O O Bi O O O O O La La O La O O Bi O O La Bi Bi O O", "tags": "00001001110001000001110011011001110110111000011011000011100110111100100022121212221221212222211121112112212222112212212112211122222111111211111111111111111111111111", "positions_angstrom": [[8.664, 9.329, 6.458], [10.185, 8.838, 6.397], [7.684, 6.596, 6.311], [7.259, 2.282, 8.737], [7.779, 8.84, 11.818], [2.057, 10.131, 6.379], [5.978, 1.662, 7.943], [2.559, 5.666, 11.531], [4.228, 7.61, 12.088], [2.839, 2.379, 9.3], [9.453, 3.037, 5.464], [3.985, 9.291, 7.854], [4.941, 5.082, 6.484], [10.113, 10.385, 9.724], [10.035, 4.465, 7.713], [1.264, 8.725, 8.442], [8.048, 9.364, 7.978], [1.68, 3.224, 8.51], [7.469, 8.053, 8.777], [5.956, 8.572, 16.708], [3.533, 7.333, 9.655], [2.437, 0.543, 11.748], [6.226, 5.941, 5.968], [8.746, 0.332, 5.847], [5.266, 4.412, 9.424], [3.837, 6.469, 11.003], [8.416, 2.32, 7.621], [9.112, 0.75, 10.676], [4.161, 3.252, 9.503], [5.539, 1.998, 6.397], [4.389, 0.881, 6.127], [0.065, 6.034, 12.507], [0.179, 8.163, 11.065], [7.82, 1.351, 9.924], [3.386, 0.126, 7.168], [2.609, 1.854, 10.824], [0.47, 4.946, 10.145], [2.026, 5.938, 6.331], [8.532, 10.271, 11.831], [4.728, 9.139, 11.934], [6.742, 3.708, 9.368], [6.88, 1.986, 5.474], [7.811, 8.13, 5.709], [4.512, 8.522, 9.155], [0.859, 4.606, 8.627], [9.922, 1.956, 11.374], [0.287, 2.321, 12.712], [1.22, 8.806, 6.821], [1.053, 5.097, 11.651], [5.061, 5.428, 10.687], [9.922, 4.499, 6.084], [8.8, 5.603, 5.689], [1.813, 5.718, 7.932], [5.887, 7.891, 8.636], [10.276, 7.644, 12.616], [1.133, 3.671, 12.401], [6.288, 9.145, 12.431], [4.932, 5.23, 8.087], [3.539, 5.602, 5.866], [1.986, 9.866, 10.746], [1.38, 1.068, 12.893], [0.9, 5.006, 5.568], [4.816, 9.548, 10.365], [0.742, 9.216, 9.936], [7.787, 8.187, 10.34], [8.617, 7.823, 12.746], [4.967, 3.49, 6.173], [1.839, 7.519, 6.078], [0.369, 8.25, 13.965], [8.409, 1.913, 6.05], [7.998, 6.759, 7.925], [3.024, 1.074, 8.412], [6.351, 5.209, 23.01], [7.463, 3.459, 22.72], [4.975, 10.478, 20.399], [10.184, 10.457, 22.522], [3.18, 3.807, 19.904], [7.794, 1.71, 24.534], [5.532, 7.105, 18.608], [4.985, 1.707, 24.486], [10.183, 3.452, 22.518], [3.687, 10.456, 24.109], [4.463, 8.428, 14.666], [2.215, 10.456, 22.717], [7.464, 10.461, 22.72], [2.314, 1.821, 19.228], [1.099, 1.706, 22.999], [0.942, 1.797, 20.916], [1.101, 8.706, 23.002], [2.543, 8.708, 24.532], [2.542, 1.709, 24.525], [8.939, 3.457, 24.107], [1.101, 5.205, 23.0], [5.027, 3.242, 20.438], [8.332, 9.53, 16.957], [0.449, 8.319, 18.222], [6.352, 8.711, 23.008], [2.806, 6.881, 19.596], [7.098, 8.627, 18.447], [5.763, 5.203, 20.695], [4.935, 10.459, 22.526], [4.702, 7.156, 20.425], [10.102, 3.389, 20.372], [8.938, 10.459, 24.109], [7.796, 5.208, 24.536], [10.26, 4.249, 17.109], [10.237, 1.708, 24.478], [4.985, 5.208, 24.485], [2.213, 6.956, 22.718], [6.349, 1.71, 23.009], [1.244, 3.905, 15.933], [2.991, 8.381, 17.086], [3.688, 6.956, 24.11], [3.685, 3.456, 24.109], [10.165, 0.0, 20.412], [10.182, 6.956, 22.518], [4.985, 8.706, 24.482], [6.153, 0.06, 18.691], [2.542, 5.206, 24.531], [3.735, 10.332, 12.542], [6.212, 1.657, 20.97], [8.941, 6.957, 24.11], [7.795, 8.713, 24.536], [0.828, 3.266, 18.684], [2.186, 5.166, 18.891], [6.171, 8.631, 20.745], [4.934, 6.957, 22.525], [10.237, 5.205, 24.475], [4.934, 3.457, 22.526], [2.214, 3.458, 22.714], [10.237, 8.702, 24.478], [4.234, 0.362, 15.683], [0.867, 8.824, 20.822], [8.7, 9.369, 19.707], [3.647, 8.933, 20.52], [2.216, 8.946, 18.937], [0.524, 5.873, 17.912], [7.463, 6.96, 22.725], [4.831, 1.288, 17.426], [4.533, 6.976, 16.333], [0.774, 5.116, 20.75], [9.039, 1.683, 19.994], [3.198, 2.414, 17.493], [1.029, 0.245, 18.885], [3.262, 4.149, 15.59], [3.73, 1.575, 20.647], [5.773, 2.88, 18.541], [3.587, 0.12, 18.64], [3.577, 5.294, 17.442], [6.497, 1.307, 16.261], [6.822, 5.06, 18.071], [8.171, 1.195, 17.864], [6.011, 5.642, 16.086], [9.864, 7.76, 16.351], [8.28, 7.024, 18.198], [3.262, 6.137, 15.016], [8.293, 3.948, 14.63], [9.301, 5.475, 15.667], [8.583, 3.126, 16.535], [9.926, 7.051, 19.952], [2.738, 9.419, 15.194], [6.205, 9.904, 15.146], [8.961, 4.384, 19.057], [9.805, 2.576, 13.957]]}, "structure_after_r2SCAN": {"cell_angstrom": [10.5, 10.5, 30.0], "elements": "Si O Si Si Si O O O O Si O O Si O O O O O Si O O Si O O Si Si O Si O Si O O O O Si O O Si O Si O O O Si Si O Si Si Si O Si O O O Si O O O O O O O O Si O O O O O Si O O Hf O Hf O O O O O O Hf O O O Hf Hf O Hf O O Hf Hf Hf O O Hf O Hf O O Hf Hf Hf O Hf O O O Hf O O Hf Hf Hf O O O O O O Hf O O Hf O O O O O O O O O O Hf O O Hf Hf O O O O Bi O O O O O La La O La O O Bi O O La Bi Bi O O", "tags": "00001001110001000001110011011001110110111000011011000011100110111100100022121212221221212222211121112112212222112212212112211122222111111211111111111111111111111111", "positions_angstrom": [[8.664, 9.329, 6.458], [10.185, 8.838, 6.397], [7.684, 6.596, 6.311], [7.259, 2.282, 8.737], [7.882, 8.7, 11.76], [2.057, 10.131, 6.379], [5.978, 1.662, 7.943], [2.624, 5.45, 11.316], [4.052, 7.498, 12.035], [2.844, 2.389, 9.291], [9.453, 3.037, 5.464], [3.985, 9.291, 7.854], [4.941, 5.082, 6.484], [10.143, 10.525, 9.75], [10.035, 4.465, 7.713], [1.264, 8.725, 8.442], [8.048, 9.364, 7.978], [1.68, 3.224, 8.51], [7.469, 8.053, 8.777], [6.636, 8.846, 15.913], [3.542, 7.27, 9.544], [2.427, 0.581, 11.719], [6.226, 5.941, 5.968], [8.746, 0.332, 5.847], [5.285, 4.401, 9.408], [3.832, 6.413, 10.892], [8.416, 2.32, 7.621], [9.102, 0.787, 10.753], [4.187, 3.233, 9.481], [5.539, 1.998, 6.397], [4.389, 0.881, 6.127], [0.272, 6.097, 12.437], [0.162, 8.138, 10.846], [7.838, 1.404, 9.959], [3.386, 0.126, 7.168], [2.572, 1.898, 10.805], [0.388, 4.913, 10.121], [2.026, 5.938, 6.331], [8.521, 10.189, 11.796], [4.72, 8.972, 12.168], [6.764, 3.717, 9.342], [6.88, 1.986, 5.474], [7.811, 8.13, 5.709], [4.512, 8.522, 9.155], [0.859, 4.606, 8.627], [9.77, 1.934, 11.678], [0.304, 2.333, 12.905], [1.22, 8.806, 6.821], [1.097, 5.028, 11.573], [5.127, 5.421, 10.663], [9.922, 4.499, 6.084], [8.8, 5.603, 5.689], [1.813, 5.718, 7.932], [5.887, 7.891, 8.636], [10.463, 7.686, 12.412], [1.09, 3.644, 12.354], [6.399, 8.867, 12.343], [4.932, 5.23, 8.087], [3.539, 5.602, 5.866], [1.954, 9.903, 10.742], [1.425, 1.087, 12.929], [0.9, 5.006, 5.568], [4.795, 9.396, 10.494], [0.739, 9.302, 9.878], [7.911, 8.056, 10.3], [8.82, 7.784, 12.717], [4.967, 3.49, 6.173], [1.839, 7.519, 6.078], [0.713, 8.478, 13.57], [8.409, 1.913, 6.05], [7.998, 6.759, 7.925], [3.024, 1.074, 8.412], [7.026, 5.604, 22.383], [8.137, 3.854, 22.092], [5.64, 10.862, 19.776], [10.858, 10.851, 21.895], [3.723, 4.117, 19.173], [8.468, 2.104, 23.906], [6.215, 7.545, 17.994], [5.659, 2.101, 23.858], [10.858, 3.846, 21.89], [4.361, 10.851, 23.481], [4.808, 8.899, 13.968], [2.889, 10.85, 22.089], [8.139, 10.856, 22.093], [2.895, 2.179, 18.556], [1.774, 2.101, 22.372], [1.598, 2.152, 20.281], [1.776, 9.101, 22.374], [3.217, 9.102, 23.904], [3.216, 2.104, 23.898], [9.613, 3.851, 23.479], [1.775, 5.6, 22.373], [5.548, 3.608, 19.848], [8.878, 9.926, 16.165], [1.206, 8.545, 17.606], [7.026, 9.105, 22.381], [3.494, 7.235, 18.977], [7.727, 9.032, 17.743], [6.31, 5.592, 20.058], [5.61, 10.854, 21.898], [5.362, 7.554, 19.814], [10.72, 3.838, 19.777], [9.613, 10.853, 23.481], [8.47, 5.602, 23.908], [11.076, 4.521, 16.107], [10.911, 2.102, 23.851], [5.66, 5.602, 23.857], [2.888, 7.351, 22.09], [7.023, 2.104, 22.382], [2.111, 4.279, 15.002], [3.781, 8.648, 16.51], [4.362, 7.35, 23.482], [4.359, 3.851, 23.481], [10.802, 0.413, 19.776], [10.856, 7.35, 21.891], [5.659, 9.101, 23.854], [6.821, 0.46, 18.02], [3.216, 5.601, 23.903], [3.728, 10.41, 12.478], [6.814, 2.056, 20.338], [9.615, 7.351, 23.482], [8.469, 9.107, 23.908], [1.303, 3.61, 17.95], [2.785, 5.563, 18.242], [6.83, 9.047, 20.132], [5.608, 7.351, 21.898], [10.911, 5.599, 23.848], [5.608, 3.851, 21.899], [2.888, 3.853, 22.086], [10.911, 9.096, 23.85], [5.007, 0.769, 15.133], [1.532, 9.241, 20.191], [9.369, 9.809, 18.955], [4.304, 9.319, 19.934], [2.885, 9.289, 18.37], [1.105, 6.074, 17.155], [8.137, 7.355, 22.098], [5.557, 1.737, 16.876], [5.218, 7.273, 15.719], [1.541, 5.502, 20.093], [9.707, 2.119, 19.284], [3.79, 2.734, 16.815], [1.621, 0.584, 18.204], [4.163, 4.346, 14.99], [4.329, 1.923, 19.992], [6.311, 3.329, 17.973], [4.225, 0.487, 17.994], [4.249, 5.669, 16.812], [7.208, 1.844, 15.659], [7.566, 5.452, 17.813], [9.02, 1.564, 17.103], [6.894, 5.836, 15.551], [10.461, 8.056, 15.749], [8.923, 7.452, 17.572], [4.343, 6.285, 14.305], [8.268, 4.55, 14.536], [9.905, 5.821, 15.01], [9.034, 3.868, 16.497], [10.537, 7.403, 19.37], [3.335, 10.038, 14.872], [6.996, 10.396, 14.55], [9.412, 5.198, 19.249], [10.065, 2.693, 14.311]]}, "run_times": ["melt and quench of 2 cells with the learned potential PET-MAD, 64 runs (164 atoms): 2,328 to 7,603 s each on 4 vCPUs (AMD EPYC, Intel Xeon).", "r²SCAN relaxation, 128 runs (164 atoms): 131 to 1,027 s each on 16 vCPUs (AMD EPYC, Intel Xeon).", "HSE06 single point, 4 runs (164 atoms): 417 to 1,067 s each on 16 vCPUs (AMD EPYC, Intel Xeon)."]}